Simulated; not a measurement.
{"formula": "NiRh2Al4", "space_group": "R-3m", "property": "relaxed structure and formation energy", "method": {"name": "r²SCAN", "program": "dft", "known_error": "On alloys and other crystals with few anions or none in our tests, it missed measured formation enthalpies by 0.05 eV per atom and volumes by 1.5% on average. Its competing phases and elements may have used any of our builds. Put on one zero, their energies agreed within 0.13 meV per atom in nine of ten, but about one magnetic run in fifty ended in another state."}, "notes": ["A learned potential took the relaxation's first steps, and DFT finished it. No distortion of lower symmetry was looked for, except any that an order of spins or orbitals brings, so the crystal may be unstable against one.", "The hull is built from a list of measured and predicted phases of these elements, in the same method. Most of those were relaxed by a learned potential and then loosely by DFT, which in a few left the potential's cell as it was.", "In our tests the cohesive energies of 22 transition metals missed by 0.4 eV per atom on average, and a compound carries its elements' errors in proportion.", "The states at the Fermi level are averaged over about 0.1 eV.", "A label such as Al1 counts that element's sites, in the structure's order.", "The formation energy is relative to ferromagnetic fcc Ni, fcc Rh and fcc Al.", "Our list of phases has no other structure of this formula, so none was compared."], "structure": {"cell": {"a": 4.143, "c": 19.985}, "sites": [["Ni", "3a", 0, 0, 0], ["Rh", "6c", 0, 0, 0.2556], ["Al", "6c", 0, 0, 0.1292], ["Al", "6c", 0, 0, 0.3823]], "relaxed_in": "r²SCAN", "before_relaxation": {"source": "a calculated one from the Alexandria database", "space_group": "R-3m", "cell": {"a": 4.185, "c": 20.1}, "sites": [["Ni", "3a", 0, 0, 0], ["Rh", "6c", 0, 0, 0.2551], ["Al", "6c", 0, 0, 0.129], ["Al", "6c", 0, 0, 0.3826]]}}, "values": {"formation_energy_eV_per_atom": -0.867, "energy_above_hull_meV_per_atom": 50, "cohesive_energy_eV_per_atom": 5.14, "band_gap_eV": 0.0, "states_at_fermi_level_per_eV_per_atom": 0.26, "unenhanced_sommerfeld_coefficient_mJ_per_K2_per_mol_of_atoms": 0.62, "density_g_per_cm3": 6.25, "volume_Å3_per_atom": 14.15, "magnetic_order": "none", "dimensions_of_bonding": 3, "is_polar": false, "nearest_neighbours_Å": {"Rh–Al": 2.46, "Ni–Al": 2.58}, "neighbours": {"Ni": "8 Al at 2.58 Å and 6 Rh at 2.85 Å", "Rh": "8 Al (3 at 2.46, 2 at 2.53 and 3 at 2.60 Å) and 3 Ni at 2.85 Å", "Al1": "4 Rh (1 at 2.53 and 3 at 2.60 Å), 1 Ni at 2.58 Å and 6 Al (3 at 2.82 and 3 at 2.88 Å)", "Al2": "4 Rh (3 at 2.46 and 1 at 2.53 Å), 3 Ni at 2.58 Å and 3 Al at 2.88 Å"}, "shortest_distances_of_other_pairs_Å": {"Rh–Rh": 3.92}, "lowest_mixture_of_other_formulas": [{"formula": "RhAl", "space_group": "Pm-3m", "share_of_atoms": 0.476, "formation_energy_eV_per_atom": -1.167, "structure_is_from": "the Materials Project"}, {"formula": "Ni2Al3", "space_group": "P-3m1", "share_of_atoms": 0.357, "formation_energy_eV_per_atom": -0.64, "structure_is_from": "the Materials Project"}, {"formula": "Rh2Al5", "space_group": "P6_3/mmc", "share_of_atoms": 0.167, "formation_energy_eV_per_atom": -0.797, "structure_is_from": "the Materials Project"}], "energy_above_that_mixture_meV_per_atom": 50}, "notes_on_the_results": {"notes": ["No lower state came from starting with parallel or opposed spins."]}, "run_times": {"relaxation_and_ground_state": ["The learned potential PET-OMat, first guess at the structure, which DFT may not use (7 atoms): 13 s on 4 vCPUs (Intel Xeon).", "r²SCAN single point, 7 runs: from 3 s (7 atoms, 392 k-points, light settings) to 17 s (14 atoms, 196 k-points, spin-polarised, light settings) on 4 vCPUs, summing to 55 s.", "r²SCAN single point, 2 runs (14 atoms, 196 k-points, spin-polarised, light settings): 9 to 17 s each on 16 vCPUs (Intel Xeon).", "r²SCAN relaxation (7 atoms, 392 k-points, 5 steps): 13 s on 4 vCPUs (Intel Xeon).", "r²SCAN single point with band energies (7 atoms, 500 k-points, bands at 213 k-points): 12 s on 4 vCPUs (Intel Xeon).", "Together these used 13 vCPU-minutes."]}}